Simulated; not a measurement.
{"formula": "Ba2MgSi2O7", "space_group": "C2/c", "property": "point defect", "of": {"defect": "Al on Mg's site"}, "method": {"name": "HSE06 supercell at one k-point, with the atoms held where r²SCAN left them after a search in PBEsol, and corrected for its size", "program": "VASP 6.6.1, with our DFT code for the band gap and the permittivities, and pydefect 0.10.1 for the correction"}, "notes": ["Charges from +1 to −1 were calculated, in a supercell of 72 atoms whose images lie 9.6 Å apart. There, at one mean-value k-point, away from Γ, VASP relaxed twelve defect structures with PBEsol, and then, with r²SCAN, the best at each charge that the defect held. A relaxation stops, often at its first step in the second functional, once it is predicted to gain under 4 meV more in the first or 8 meV in the second, and that gain is counted. One that runs out of steps may have up to 50 meV left. The size correction (after Kumagai and Oba) uses a static permittivity of 7.3 to 9.7 by axis.", "Only the nearest neighbours are listed, so longer bonds may be left out.", "The remaining notes are on the crystal's structure and ground state.", "The gap in r²SCAN is typically 20 to 30% too narrow, by our tests."], "caution": "Some of these results are doubtful; see the notes after them.", "structure": {"cell": {"a": 8.429, "b": 10.739, "c": 8.463, "beta": 110.77}, "sites": [["Ba", "8f", 0.2264, 0.0437, 0.4742], ["Mg", "4e", 0, 0.7417, 0.25], ["Si", "8f", 0.1145, 0.2835, 0.1367], ["O", "4e", 0, 0.3343, 0.25], ["O", "8f", 0.0291, 0.3523, 0.9551], ["O", "8f", 0.1105, 0.1337, 0.132], ["O", "8f", 0.1983, 0.1567, 0.7673]], "relaxed_in": "r²SCAN", "starting_structure": "a calculated one from the Materials Project"}, "values": {"host_band_gap_eV": 6.25, "stable_charges": null, "transition_levels": [{"charges": "+1/-1", "above_valence_band_eV": null, "below_conduction_band_eV": null}]}, "ground_state": {"method": "r²SCAN", "program": "our DFT code", "energy_above_hull_meV_per_atom": 0, "magnetic_order": "none"}, "notes_on_the_results": {"notes": ["VASP then ran HSE06 on four of the defect's structures and on the perfect cell, with the atoms held. Those are the states that were stable in r²SCAN or might become so, and the hybrid hasn't tested any other charge. The valence-band top is the perfect cell's highest level, moved by r²SCAN's step from its k-point to the true top, and the gap of 6.3 eV is HSE06's by our DFT code.", "As the Fermi level rises through the gap, the defect's charge seems to go from +1 to −1. (+1/−1) isn't settled: at a charge of 0, the study in r²SCAN, with self-interaction taken out, traps its electron, and the hybrid binds it less than that study does, and by under 0.6 eV if at all, on a structure from that study. Whatever that state's energy, the charges +1 and −1 cross 5.83 eV above the valence-band top and 0.42 eV below the conduction-band bottom, so the donor level is at least that deep. The charge of −1 may not be stable at all, since the state at a charge of 0 may lie lower.", "Counting from the valence-band top, the study from r²SCAN's energies, in the same gap, has (+1/0) at 5.70 eV; (0/−1) unsettled at 5.91 eV. That study's energy at a charge of 0 isn't plain r²SCAN's, whose self-interaction tends to spread a carrier. The trapped electron's energy is taken from its orbital, as calculated in the same structure without that carrier.", "At a charge of +1, it has 4 O at 1.77 Å, where Mg had 4 O at 1.95 Å. At a charge of −1, it has 4 O at 1.76 to 1.94 Å, where Mg had 4 O at 1.95 Å, and lies 0.3 Å off the site, and one O atom has moved 1.3 Å off its site.", "With self-interaction taken out, the study in r²SCAN traps an electron 0.55 eV from the conduction-band bottom, at a charge of 0. Methods can differ by half an eV or more on such a carrier, even on one structure.", "These further numbers aren't settled. A state at a charge of 0 isn't counted, since a carrier is bound less than in r²SCAN with its self-interaction taken out. If it is counted, then by HSE06's own states, at +1, 0 and −1, the metastable (+1/0) lies 0.10 eV below the conduction-band bottom.", "HSE06 often makes so wide a gap too narrow, by a few tenths of an eV or, in the widest, by over 2 eV, so levels may lie further from one edge or both than is given, and one just inside the true gap may be missed.", "Another form of this crystal is 1 meV per atom lower, so this one may be unstable to a distortion that this supercell can't hold."], "on_the_method": {"known_error": "Twenty donors' levels were 0.13 eV from measured ones on average, but the eight deeper than 0.1 eV were 0.3 off and the worst 1.2."}}, "run_times": {"this_property": ["Our DFT code, r²SCAN single point (24 atoms, 30 k-points): 12 s on 4 vCPUs (AMD EPYC).", "Our DFT code, HSE06 single point with band energies (24 atoms, 18 k-points, bands at 1 k-point): 72 s on 16 vCPUs (AMD EPYC).", "Our DFT code, r²SCAN single point with band energies (24 atoms, 63 k-points, bands at 4 k-points): 9 s on 16 vCPUs (AMD EPYC).", "Our DFT code, r²SCAN DFPT Γ-point phonons, permittivity and Born charges with their ground state (24 atoms, 30 k-points, further k-points of its own for the field's response): 49 s on 16 vCPUs (AMD EPYC).", "pydefect, finite-size charge corrections, 21 runs: 2 to 4 s each on 4 vCPUs (AMD EPYC), summing to 52 s.", "Its runs, timed or not, include those on the perfect crystal, and the semilocal search for the defect's structures."]}}